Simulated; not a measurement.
{"formula": "Cs3CoBr5", "space_group": "I4/mcm", "property": "infrared spectrum", "method": {"name": "r²SCAN+U+rVV10 (U = 2.3 eV on Co), from the harmonic vibrations at Γ and the Born charges, with those charges from Berry phases, and with the electronic permittivity in HSE06", "program": "dft", "known_error": "In our tests of r²SCAN on 200 measured infrared and Raman lines of 41 crystals, half of the frequencies were within 1.6% and nine in ten within 7%, soft ones worst, but no intensity was compared with a measurement; none of those tests was on a magnet."}, "notes": ["By symmetry, the optical modes are 3A1g + 2B1g + 4B2g + 6Eg, seen in Raman spectra alone; 5A2u + 8Eu, seen in infrared spectra alone; and 2A1u + 3A2g + 3B1u + B2u, seen in neither.", "Only a few kinds of bond are examined in naming a mode's motion, so it may also stretch others.", "The lines are at their harmonic, transverse frequencies. Stability away from Γ wasn't calculated. Intensities are areas, averaged over directions and for a mole of the formula as it's written. A relative one has the largest as 100, and is null where symmetry forbids the line. Brackets give the direction of the field that is absorbed. Only the main shares of the kinetic energy are given.", "The remaining notes are on the crystal's structure and ground state.", "In our tests on five chlorides and bromides, the gap in r²SCAN with a U was up to 1.5 eV too narrow.", "r²SCAN+U+rVV10 can choose the wrong magnetic order, or give one to a crystal that really has none."], "caution": "Some of these results are doubtful; see the notes after them.", "values": {"infrared_active_lines": 13, "strongest_line_cm-1": 240, "its_intensity_km_per_mol": 163, "total_intensity_km_per_mol": 495, "highest_polar_longitudinal_frequency_cm-1": 256, "lines": [{"frequency_cm-1": 23, "symmetry": "Eg", "relative_intensity": null, "raman_active": true, "kinetic_energy": "Br 53%, Cs 35%"}, {"frequency_cm-1": 33, "symmetry": "Eu (⊥ c)", "relative_intensity": 0, "raman_active": false, "kinetic_energy": "Br 66%, Cs 33%", "motion": "turns CoBr₄ groups"}, {"frequency_cm-1": 42, "symmetry": "B2g", "relative_intensity": null, "raman_active": true, "kinetic_energy": "Br 54%, Cs 32%", "motion": "shifts CoBr₄ groups"}, {"frequency_cm-1": 42, "symmetry": "A2g", "relative_intensity": null, "raman_active": false, "kinetic_energy": "Br 95%", "motion": "turns CoBr₄ groups"}, {"frequency_cm-1": 42, "symmetry": "Eg", "relative_intensity": null, "raman_active": true, "kinetic_energy": "Cs 96%"}, {"frequency_cm-1": 44, "symmetry": "A2u (∥ c)", "relative_intensity": 0, "raman_active": false, "kinetic_energy": "Cs 63%, Br 33%"}, {"frequency_cm-1": 44, "symmetry": "Eu (⊥ c)", "relative_intensity": 8, "raman_active": false, "kinetic_energy": "Cs 94%"}, {"frequency_cm-1": 45, "symmetry": "A2g", "relative_intensity": null, "raman_active": false, "kinetic_energy": "Cs 99%"}, {"frequency_cm-1": 45, "symmetry": "B1u", "relative_intensity": null, "raman_active": false, "kinetic_energy": "Cs 67%, Br 33%"}, {"frequency_cm-1": 45, "symmetry": "B2u", "relative_intensity": null, "raman_active": false, "kinetic_energy": "Br 100%", "motion": "turns CoBr₄ groups"}, {"frequency_cm-1": 52, "symmetry": "A1u", "relative_intensity": null, "raman_active": false, "kinetic_energy": "Br 100%"}, {"frequency_cm-1": 53, "symmetry": "B1g", "relative_intensity": null, "raman_active": true, "kinetic_energy": "Cs 69%, Br 31%"}, {"frequency_cm-1": 54, "symmetry": "Eu (⊥ c)", "relative_intensity": 0, "raman_active": false, "kinetic_energy": "Br 71%, Cs 24%"}, {"frequency_cm-1": 58, "symmetry": "A2u (∥ c)", "relative_intensity": 18, "raman_active": false, "kinetic_energy": "Br 71%, Cs 29%"}, {"frequency_cm-1": 62, "symmetry": "Eg", "relative_intensity": null, "raman_active": true, "kinetic_energy": "Br 88%", "motion": "turns CoBr₄ groups"}, {"frequency_cm-1": 62, "symmetry": "A1g", "relative_intensity": null, "raman_active": true, "kinetic_energy": "Cs 88%"}, {"frequency_cm-1": 67, "symmetry": "B1g", "relative_intensity": null, "raman_active": true, "kinetic_energy": "Br 69%, Cs 31%", "motion": "bends CoBr₄ groups"}, {"frequency_cm-1": 68, "symmetry": "Eg", "relative_intensity": null, "raman_active": true, "kinetic_energy": "Cs 53%, Br 43%"}, {"frequency_cm-1": 68, "symmetry": "Eu (⊥ c)", "relative_intensity": 45, "raman_active": false, "kinetic_energy": "Cs 56%, Br 42%"}, {"frequency_cm-1": 72, "symmetry": "A1u", "relative_intensity": null, "raman_active": false, "kinetic_energy": "Br 100%", "motion": "bends CoBr₄ groups"}, {"frequency_cm-1": 72, "symmetry": "A2g", "relative_intensity": null, "raman_active": false, "kinetic_energy": "Cs 96%"}, {"frequency_cm-1": 74, "symmetry": "A2u (∥ c)", "relative_intensity": 31, "raman_active": false, "kinetic_energy": "Cs 56%, Br 43%"}, {"frequency_cm-1": 75, "symmetry": "B1u", "relative_intensity": null, "raman_active": false, "kinetic_energy": "Br 68%, Cs 32%", "motion": "bends CoBr₄ groups"}, {"frequency_cm-1": 81, "symmetry": "Eu (⊥ c)", "relative_intensity": 5, "raman_active": false, "kinetic_energy": "Br 92%"}, {"frequency_cm-1": 84, "symmetry": "B2g", "relative_intensity": null, "raman_active": true, "kinetic_energy": "Cs 66%, Br 31%"}, {"frequency_cm-1": 85, "symmetry": "A1g", "relative_intensity": null, "raman_active": true, "kinetic_energy": "Br 89%", "motion": "bends CoBr₄ groups"}, {"frequency_cm-1": 89, "symmetry": "Eg", "relative_intensity": null, "raman_active": true, "kinetic_energy": "Br 78%, Co 16%", "motion": "bends CoBr₄ groups"}, {"frequency_cm-1": 91, "symmetry": "Eu (⊥ c)", "relative_intensity": 25, "raman_active": false, "kinetic_energy": "Br 73%, Cs 24%"}, {"frequency_cm-1": 92, "symmetry": "A2u (∥ c)", "relative_intensity": 0, "raman_active": false, "kinetic_energy": "Br 72%, Co 22%", "motion": "bends CoBr₄ groups"}, {"frequency_cm-1": 93, "symmetry": "Eu (⊥ c)", "relative_intensity": 12, "raman_active": false, "kinetic_energy": "Br 68%, Cs 20%"}, {"frequency_cm-1": 98, "symmetry": "B2g", "relative_intensity": null, "raman_active": true, "kinetic_energy": "Br 82%, Co 17%", "motion": "bends CoBr₄ groups"}, {"frequency_cm-1": 179, "symmetry": "A1g", "relative_intensity": null, "raman_active": true, "kinetic_energy": "Br 99%", "motion": "stretches Co–Br symmetrically"}, {"frequency_cm-1": 179, "symmetry": "B1u", "relative_intensity": null, "raman_active": false, "kinetic_energy": "Br 100%", "motion": "stretches Co–Br symmetrically"}, {"frequency_cm-1": 240, "symmetry": "Eu (⊥ c)", "relative_intensity": 100, "raman_active": false, "kinetic_energy": "Co 63%, Br 37%", "motion": "stretches Co–Br antisymmetrically"}, {"frequency_cm-1": 242, "symmetry": "Eg", "relative_intensity": null, "raman_active": true, "kinetic_energy": "Co 64%, Br 36%", "motion": "stretches Co–Br antisymmetrically"}, {"frequency_cm-1": 245, "symmetry": "A2u (∥ c)", "relative_intensity": 58, "raman_active": false, "kinetic_energy": "Co 66%, Br 34%", "motion": "stretches Co–Br antisymmetrically"}, {"frequency_cm-1": 246, "symmetry": "B2g", "relative_intensity": null, "raman_active": true, "kinetic_energy": "Co 66%, Br 34%", "motion": "stretches Co–Br antisymmetrically"}]}, "structure": {"cell": {"a": 9.471, "c": 15.133}, "sites": [["Cs", "4a", 0, 0, 0.25], ["Cs", "8h", 0.1577, 0.6577, 0], ["Co", "4b", 0, 0.5, 0.25], ["Br", "4c", 0, 0, 0], ["Br", "16l", 0.1453, 0.6453, 0.3437]], "relaxed_in": "r²SCAN+U+rVV10 (U = 2.3 eV on Co)", "starting_structure": "a measured one from the Crystallography Open Database"}, "ground_state": {"method": "r²SCAN+U+rVV10", "program": "dft", "energy_above_hull_meV_per_atom": 0, "magnetic_order": "ferromagnetic", "kind_of_order_is_decided_in_this_method": false}, "notes_on_the_results": {"notes": ["Those differ slightly, which adds to the error of any difference between the runs, and can by itself fail a check.", "The field's k-mesh was a little too coarse. So HSE06's response is corrected by half of the change that PBEsol+U shows from that mesh to a converged one, since HSE06's electronic permittivity changed by about that share in our tests. Uncorrected, the mean electronic permittivity is 2.86. In our tests HSE06's electronic permittivity was 5% below the measured one in MnO, and 7 to 25% below PBEsol+U's in four oxides.", "The Born charges, as means over directions and each element's atoms, are 1.29 for Cs, 1.67 for Co and −1.11 for Br. A line's dipole needn't follow from the mean Born charges, since their principal values run from −1.58 to −0.80 for Br.", "The remaining notes are on the crystal's structure and ground state.", "The magnetic order is undecided, since the lowest states are too close to rank with confidence.", "The gap depends on the order: in r²SCAN+U+rVV10 and on the same k-points, another state, with opposed spins and no net moment, has a gap that is 0.08 eV wider."]}, "run_times": {"this_property": ["r²SCAN+U+rVV10 finite-difference Γ-point phonons with their ground state (18 atoms, 16 k-points, spin-polarised): 3.2 min on 16 vCPUs (AMD EPYC).", "r²SCAN+U+rVV10 single point with Berry-phase polarisation (18 atoms, 3×3×3 k-mesh, spin-polarised): 30 s on 4 vCPUs (AMD EPYC).", "r²SCAN+U+rVV10 single point with Berry-phase polarisation, 13 runs (18 atoms, 3×3×3 k-mesh, spin-polarised): 15 to 36 s each on 16 vCPUs (AMD EPYC), summing to 4.8 min.", "HSE06 single point (18 atoms, 9 k-points, spin-polarised): 3.0 min on 16 vCPUs (AMD EPYC).", "HSE06 DFPT permittivity and Born charges with their ground state (18 atoms, 9 k-points, spin-polarised): 23 min on 32 vCPUs (AMD EPYC).", "PBEsol+U single point, 5 runs (18 atoms, spin-polarised): from 8 s (2×2×2 k-mesh, light settings) to 24 s (75 k-points) on 4 vCPUs (AMD EPYC), summing to 69 s.", "PBEsol+U search for the lowest filling of the orbitals, 2 runs (18 atoms, 9 k-points, spin-polarised, light settings): 9 to 46 s each on 4 vCPUs (AMD EPYC).", "PBEsol+U single point with band energies, 3 runs (18 atoms, 75 k-points, spin-polarised): from 17 s (bands at 12 k-points) to 27 s (bands at 32 k-points) on 16 vCPUs (AMD EPYC), summing to 65 s.", "PBEsol+U DFPT permittivity and Born charges with their ground state (18 atoms, 9 k-points, spin-polarised): 60 s on 16 vCPUs (AMD EPYC).", "PBEsol+U DFPT permittivity and Born charges with their ground state (18 atoms, 3×3×3 k-mesh, further k-points of its own for the field's response, spin-polarised): 74 s on 16 vCPUs (AMD EPYC).", "Together these used 16 vCPU-hours."]}}